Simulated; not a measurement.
{"formula": "ScZrNiIr", "space_group": "F-43m", "property": "Mössbauer parameters", "of": {"nucleus": "193Ir"}, "method": {"name": "r²SCAN", "program": "dft", "known_error": "These runs use the DFT code's usual PAW data, as the ground state did."}, "notes": ["The hyperfine field rests on the calculated magnetic order, leaves out its orbital and dipolar parts, which can be as large, and isn't given as a value. It has hardly been tested at this nucleus, and may be several times off.", "Spin–orbit coupling is left out, which can move the gradients at and beside Ir. In our tests it moved some heavy elements' by next to nothing, and Bi's in Bi₂Se₃ by over half.", "The gradients are those of the magnetic state, whose order, uneven filling of the orbitals or slight distortion can give a site a gradient or an asymmetry that the structure's symmetry forbids."], "caution": "The crystal's structure or ground state is in some doubt; see the notes after the results.", "values": {"sites": {"Ir": {"isomer_shift_mm_per_s": 2.32, "quadrupole_splitting_mm_per_s": 0.02, "contact_hyperfine_field_T": null}}}, "structure": {"cell": {"a": 6.444}, "sites": [["Sc", "4a", 0, 0, 0], ["Zr", "4b", 0.5, 0.5, 0.5], ["Ni", "4c", 0.25, 0.25, 0.25], ["Ir", "4d", 0.75, 0.75, 0.75]], "relaxed_in": "r²SCAN", "starting_structure": "a calculated one from the Alexandria database"}, "ground_state": {"method": "r²SCAN", "program": "dft", "energy_above_hull_meV_per_atom": 41, "magnetic_order": "antiferromagnetic"}, "notes_on_the_results": {"notes": ["The parameters are for atoms at rest. Velocities are for the γ ray of 73 keV. The splitting has the sign of eQVzz, for the ground level's tabulated quadrupole moment Q of +751 mb (Stone, IAEA, INDC(NDS)-0833, 2021).", "At Ir, a coarser mesh of k-points changes the quadrupole splitting by 0.02 mm/s.", "So its gradient, in 10²¹ V/m², isn't given as a value: Vzz = +0.131 along ⟨111⟩ (along its bonds to Sc and Zr) and η = 0.", "At Ir the calculation gives a contact hyperfine field of size 0.7 T.", "By Löwdin's projections in the DFT code, Ir's d orbitals hold 8.05 electrons, and dxy + dx²−y² − (dxz + dyz)/2 − dz² is 0.00, with z along the axis of Vzz. These counts move charge from anions to cations, so they compare only between sites with like neighbours, and to about 0.03 electron. A positive imbalance makes Vzz more positive, but uneven p orbitals, which aren't counted, often outweigh it.", "The isomer shift is against Ir metal, from the density at the nucleus by a straight line that is fitted to the measured shifts of 7 sites. So few sites make the known error itself unsure, and five of them are complex ions, which we calculated in salts of our own choice.", "The structure's symmetry would allow no gradient at Ir, but the magnetic order, or a distortion too slight to be shown, breaks that symmetry.", "The remaining notes are on the crystal's structure and ground state.", "Only some starts reach its moments, and DFT often gives such a metal moments that the real one lacks, so this one's may not be real."]}, "run_times": {"this_property": ["r²SCAN single point with electric field gradients (8 atoms, 2,916 k-points, spin-polarised): 2.0 min on 16 vCPUs (Intel Xeon).", "r²SCAN single point with electric field gradients on a coarser k-mesh as a check (8 atoms, 1,372 k-points, spin-polarised): 1.9 min on 4 vCPUs (Intel Xeon).", "r²SCAN single point (8 atoms, 1,728 k-points, spin-polarised): 54 s on 16 vCPUs (AMD EPYC).", "Together these used 53 vCPU-minutes."]}}